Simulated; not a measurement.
{"formula": "Bi2Se2S", "space_group": "Immm", "property": "phonon spectrum", "method": {"name": "harmonic phonons by finite displacements in r²SCAN+rVV10", "program": "Our DFT code for the forces and phonopy 4.13 for the dynamical matrices, with our own scripts for the force constants, their interpolation and the sums", "known_error": "In our tests of r²SCAN, 11 of 136 crystals with a measured structure had an imaginary mode, and in 7 crystals whose lowest mode was at 20i to 73i cm⁻¹, VASP's lay within 9 cm⁻¹ of it. Those tests had phonopy's usual interpolation, and not this one, which hasn't been tested against measurement. It's least sure for the softest sound waves, which it can make too stiff or too soft, above all in layers, chains or molecules."}, "notes": ["The force constants are from frozen waves at 5 distinct wavevectors, on a superlattice that is at least 8 Å across.", "The LO–TO splitting is from Born charges and ε∞ found by perturbation theory in our DFT code with r²SCAN.", "The optical frequencies at Γ are without the shift of the longitudinal modes.", "The zone's boundary is listed only where a wave doubles the cell.", "A negative frequency is an imaginary one.", "Wavevectors q are in the reciprocal axes of the conventional cell.", "The vibrations are calculated without spin–orbit coupling, which can shift them with such heavy atoms.", "The remaining notes are on the crystal's structure and ground state.", "Without spin–orbit coupling, the gap in r²SCAN+rVV10 of a compound of Pb, Bi or Po can be far wider than the real one, as it is in PbTe and Bi₂Te₃.", "With spin–orbit coupling a gap in r²SCAN+rVV10 is usually too narrow, so it needn't be nearer the real one than the gap without."], "caution": "Some of these results are doubtful; see the notes after them.", "values": {"has_imaginary_modes": true, "most_imaginary_frequency_cm-1": -30, "most_imaginary_at": "Γ", "highest_frequency_cm-1": 270, "optical_frequencies_at_gamma_cm-1": [-30, 23, 46, 46, 67, 84, 111, 113, 120, 157, 190, 223], "highest_longitudinal_frequency_at_gamma_cm-1": 270, "frequencies_at_zone_boundary_cm-1": {"q = (0, 0, 1)": [17, 21, 36, 36, 39, 40, 67, 68, 76, 99, 111, 145, 168, 204, 267], "q = (1/2, 0, 1/2)": [24, 37, 38, 46, 66, 68, 76, 90, 90, 91, 121, 122, 140, 199, 222], "q = (0, 1/2, 1/2)": [27, 27, 48, 53, 61, 76, 79, 95, 111, 148, 161, 161, 168, 199, 237], "q = (1/2, 1/2, 0)": [41, 51, 56, 59, 83, 85, 93, 97, 120, 126, 148, 159, 163, 201, 216]}, "dispersion_cm-1": {"(ζ, 0, 0)": {"ζ = 0": [0, 0, 0, 23, 46, 46, 67, 84, 111, 113, 120, 137, 157, 223, 258], "ζ = 1/4*": [27, 33, 42, 61, 63, 67, 68, 82, 109, 110, 116, 129, 143, 205, 243], "ζ = 1/2*": [24, 37, 40, 46, 68, 68, 83, 90, 91, 96, 112, 122, 140, 200, 221], "ζ = 3/4*": [25, 42, 51, 53, 63, 69, 69, 86, 105, 108, 113, 132, 136, 221, 227], "ζ = 1": [17, 21, 36, 36, 39, 40, 67, 68, 76, 99, 111, 145, 168, 204, 267]}, "(0, ζ, 0)": {"ζ = 0": [-30, 0, 0, 0, 46, 46, 67, 84, 111, 113, 120, 157, 158, 190, 223], "ζ = 1/4*": [15, 16, 41, 47, 57, 70, 71, 85, 107, 133, 139, 156, 167, 193, 228], "ζ = 1/2*": [27, 28, 48, 65, 71, 81, 88, 88, 100, 148, 159, 161, 167, 199, 236], "ζ = 3/4*": [24, 25, 43, 59, 66, 69, 73, 82, 98, 117, 137, 148, 166, 203, 249], "ζ = 1": [17, 21, 36, 36, 39, 40, 67, 68, 76, 99, 111, 145, 168, 204, 267]}, "(0, 0, ζ)": {"ζ = 0": [-30, 0, 0, 0, 23, 46, 46, 67, 84, 111, 113, 157, 160, 190, 270], "ζ = 1/4*": [-14, 6, 19, 23, 26, 45, 47, 67, 81, 106, 112, 154, 163, 192, 269], "ζ = 1/2*": [8, 11, 25, 33, 42, 47, 61, 67, 75, 97, 111, 150, 166, 197, 268], "ζ = 3/4*": [15, 17, 30, 37, 40, 45, 67, 71, 74, 95, 111, 147, 167, 202, 267], "ζ = 1": [17, 21, 36, 36, 39, 40, 67, 68, 76, 99, 111, 145, 168, 204, 267]}}, "density_of_states": {"bin_width_cm-1": 20, "percent_of_modes": [1, 8, 16, 16, 13, 11, 9, 11, 2, 2, 8, 3, 1, 0], "percent_imaginary": 0.1}, "mean_frequency_cm-1": null, "zero_point_energy_meV_per_atom": null, "vibrational_entropy_J_per_K_mol_atoms": null, "isochoric_heat_capacity_J_per_K_mol_atoms": null}, "structure": {"cell": {"a": 4.053, "b": 5.861, "c": 12.232}, "sites": [["Bi", "4i", 0, 0, 0.1607], ["Se", "4j", 0.5, 0, 0.3312], ["S", "2b", 0, 0.5, 0.5]], "relaxed_in": "r²SCAN+rVV10", "starting_structure": "a calculated one from the Open Quantum Materials Database"}, "ground_state": {"method": "r²SCAN+rVV10", "program": "our DFT code", "energy_above_hull_meV_per_atom": 77, "magnetic_order": "none"}, "notes_on_the_results": {"notes": ["For the interpolation, each force constant, apart from the dipoles' part, which is summed by Ewald's method, is shared among its pair's periodic images, with weights that fall as the seventh power of their distance, and the shares are then adjusted to meet Born and Huang's conditions of rotational invariance and zero stress. That leaves the modes at the superlattice's own wavevectors as they were calculated.", "There are imaginary modes at 1 of the 5 wavevectors that were calculated. The lowest calculated mode is 30i cm⁻¹ at Γ. It has 54% of its kinetic energy on Se, 31% on Bi and 15% on S, and moves the atoms mostly along a. S moves furthest. So the crystal would distort at 0 K, unless zero-point motion prevents it. Heat can make such a structure stable, which harmonic phonons can't show.", "The sums over the modes don't count as values, since they need every mode to be real. With every imaginary mode taken as a real one of the same size, the sums over the zone give a mean frequency of 106 cm⁻¹, a zero-point energy of 19.6 meV per atom, and at 298 K an entropy of 46.0 and a heat capacity of 24.3 J/(K·mol of atoms). The lowest gap in the spectrum runs from 169 to 190 cm⁻¹.", "The dispersion's lines are in the reciprocal axes of the conventional cell, and run from Γ up to the wave that doubles the primitive cell. A point with * is interpolated, which is least sure for the lowest branches, and can make a real mode imaginary, or an imaginary one real. At ζ = 0 the longitudinal modes have their shift for that direction. On a superlattice under 10 Å across, a low mode with * can be off by half or more, as one was in our test of HfVGe.", "The remaining notes are on the crystal's structure and ground state.", "The crystal's relaxation began in space group Pnnm with 10 atoms in the primitive cell, and ended within 0.03 Å of the higher symmetry of space group Immm.", "The crystal lies 77 meV per atom above another structure of this formula, one built by analogy with a form of Bi₂Te₂S, in space group R-3m."]}, "run_times": {"this_property": ["Our DFT code, r²SCAN+rVV10 single point (5 atoms, 384 k-points): 14 s on 4 vCPUs (AMD EPYC).", "Our DFT code, r²SCAN+rVV10 single point, 26 runs: from 9 s (5 atoms, 384 k-points) to 24 s (10 atoms, 192 k-points) on 16 vCPUs (AMD EPYC), summing to 7.9 min.", "Our DFT code, r²SCAN DFPT permittivity and Born charges with their ground state (5 atoms, 243 k-points, 576-point k-mesh for the density and further k-points of its own for the field's response): 1.8 min on 16 vCPUs (AMD EPYC).", "phonopy, phonon spectrum and thermal properties from given force constants (5 atoms): 2 s on 4 vCPUs (AMD EPYC).", "phonopy, phonon spectrum and thermal properties from given force constants (5 atoms): 7 s on 1 vCPU (Intel Xeon).", "phonopy, phonon density of states from given force constants (5 atoms): 3 s on 1 vCPU (Intel Xeon).", "phonopy, phonon dispersion from given force constants (5 atoms): 1 s on 1 vCPU (Intel Xeon).", "Together these used 2.6 vCPU-hours."]}}